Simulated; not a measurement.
{"formula": "Y2MnRh4As3", "space_group": "P-4m2", "property": "magnetic ground state among collinear orders", "method": {"name": "r²SCAN", "program": "dft", "known_error": "On metals of V to Ni other than oxides and halides in our tests, it told rightly whether a magnet has a net moment or is an antiferromagnet in 82 of 96, made strong magnets' net moments 14% too large on average, and gave moments to 13 of 22 that have no magnetic order. Its competing phases and elements may have used any of our builds. Put on one zero, their energies agreed within 0.13 meV per atom in nine of ten, but about one magnetic run in fifty ended in another state."}, "notes": ["The moments are spins alone, and a site's is that within a sphere whose radius is about 0.4 of its atom's shortest bond.", "A label such as Rh2 counts that element's sites, in the structure's order.", "Plain r²SCAN's moments in the antiferromagnetic metals that we tested were about right where the measured ones are large, but 1 to 2 μB too high where those are about 2 μB or less. Plain r²SCAN also gives moments, small or large, to many metals that have no magnetic order."], "caution": "Some of these results are doubtful; see the notes after them.", "structure": {"cell": {"a": 4.094, "c": 10.367}, "sites": [["Y", "2g", 0, 0.5, 0.2545], ["Mn", "1a", 0, 0, 0], ["Rh", "1c", 0.5, 0.5, 0.5], ["Rh", "1d", 0, 0, 0.5], ["Rh", "2g", 0, 0.5, 0.8663], ["As", "1b", 0.5, 0.5, 0], ["As", "2g", 0, 0.5, 0.6385]], "relaxed_in": "r²SCAN", "starting_structure": "a calculated one from the Alexandria database"}, "values": {"magnetic_order": "antiferromagnetic", "kind_of_order_is_decided_in_this_method": true, "net_moment_μB_per_formula_unit": 0.0, "site_moments_μB": {"Mn": [3.63, -3.63], "Rh2": [0.05, -0.05]}, "list_of_orders": [{"order": "the ground state's order (spins opposed in all of the Mn–Mn pairs at 4.05 Å and none at 10.63 Å)", "energy_meV_per_magnetic_atom": -88}, {"order": "spins opposed in all of the Mn–Mn pairs at 4.05 Å and half at 10.63 Å", "energy_meV_per_magnetic_atom": -76}, {"order": "spins opposed in all of the Mn–Mn pairs at 4.05 Å and all at 10.63 Å", "energy_meV_per_magnetic_atom": -68}, {"order": "spins opposed in 3/4 of the Mn–Mn pairs at 4.05 Å and none at 10.63 Å", "energy_meV_per_magnetic_atom": -55}, {"order": "parallel spins", "energy_meV_per_magnetic_atom": 0}]}, "ground_state": {"method": "r²SCAN", "program": "dft", "energy_above_hull_meV_per_atom": 59}, "notes_on_the_results": {"notes": ["By their coarse meshes of k-points, the list's energies can be several meV off.", "Spins are opposed in all of the Mn–Mn pairs at 4.09 Å and in none at 5.79 Å. The spins form alternating (110) layers, 2.9 Å apart.", "This is the lowest state found from eight collinear starts. The list's distances and energies, per Mn, are from rougher runs with fewer k-points, on the structure relaxed from parallel spins. With the two compared states relaxed and with the full k-points, this state lies 126 meV per Mn below parallel spins. The list leaves out further states, from −45 up."]}}